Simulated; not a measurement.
{"formula": "SnGe3Te4", "space_group": "Pmn2_1", "property": "electronic permittivity and Born charges", "method": {"name": "HSE06 perturbation theory, with the ions held, on the structure from r²SCAN+rVV10", "program": "dft", "known_error": "In our tests of HSE06 on 19 crystals without moments, the electronic permittivity was typically 2% from the measured one, and at worst 35% too low."}, "notes": ["The values leave out spin–orbit coupling.", "The remaining notes are on the crystal's structure and ground state.", "Without spin–orbit coupling, a narrow gap in r²SCAN+rVV10 of a compound of Sb, Te, Hg or Tl can be too wide as well as too narrow."], "caution": "Some of these results are doubtful; see the notes after them.", "values": {"electronic_permittivity": null, "refractive_index": null, "principal_refractive_indices": null, "birefringence": null, "reflectance_below_the_gap": null, "electronic_polarisability_Å3_per_formula_unit": null, "electronic_permittivity_tensor": null, "born_charges_e": null}, "structure": {"cell": {"a": 12.126, "b": 6.128, "c": 6.145}, "sites": [["Sn", "2a", 0, 0.2387, 0], ["Ge", "2a", 0, 0.7777, 0.4872], ["Ge", "4b", 0.2495, 0.2838, 0.4846], ["Te", "2a", 0, 0.2435, 0.5167], ["Te", "2a", 0, 0.7458, 0.033], ["Te", "4b", 0.2435, 0.7411, 0.5326]], "relaxed_in": "r²SCAN+rVV10", "starting_structure": "a calculated one from the Alexandria database"}, "ground_state": {"method": "r²SCAN+rVV10", "program": "dft", "energy_above_hull_meV_per_atom": 41, "magnetic_order": "none"}, "notes_on_the_results": {"notes": ["The numbers that follow are only as calculated, and are too unsure to count as results. The response to a field didn't converge with the k-points of our usual mesh, and no finer one was run.", "Electronic permittivity ε∞, with the ions held: 33.78 along a, 24.61 along b and 22.36 along c, with a mean of 26.92. Well below the gap and above the vibrations, the mean gives a refractive index of 5.188, and the birefringence is 1.083.", "Born charges in e, as means over directions: Sn +6.88, Ge1 +5.52 (principal values +3.78, +5.53 and +7.24), Ge2 +5.02 (principal values +3.46, +4.47 and +7.15), Te1 −6.12 (principal values −7.41, −6.08 and −4.87), Te2 −6.10 (principal values −7.28, −6.63 and −4.38), Te3 −5.11 (principal values −6.99, −4.49 and −3.85).", "Where the gap without exact exchange is narrow or closed, as it is here, HSE06's electronic permittivity can be far off.", "The structure's stability wasn't tested in HSE06. In r²SCAN+rVV10 a vibration at Γ is imaginary, at 40i cm⁻¹."]}, "run_times": {"this_property": ["HSE06 single point (16 atoms, 18 k-points): 29 s on 16 vCPUs (AMD EPYC).", "HSE06 DFPT permittivity and Born charges with their ground state (16 atoms, 18 k-points): 36 min on 32 vCPUs (AMD EPYC).", "Together these used 19 vCPU-hours."]}}